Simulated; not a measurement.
{"material": "amorphous Sb₁₃Te₇₆Se₁₁", "family": "selector and phase-change alloys", "design": {"base": "Te", "second": "Se", "second_percent": 11, "third": "Sb", "third_percent": 13, "fourth": null, "fourth_percent": 0}, "nominal_atomic_percent": {"Sb": 13.0, "Se": 11.0, "Te": 76.0}, "method": "One cell of this glass, which learned potentials quenched from the melt and DFT then relaxed. One cell's values scatter about the glass's. The melts were cooled under a load, which was chosen to bring six trial glasses near their measured densities. So fast a quench leaves more disorder than a real glass has, and the composition may really crystallise or unmix. VASP then calculated the cells in r²SCAN+rVV10 at one k-point, without spin. A cell counts as relaxed if no force is over 0.15 eV/Å. A learned potential proposes how the ions follow a strain or a field, and directions in which it slides are pinned. That can leave one cell's modulus a fifth too high. The moduli are Voigt's averages, an upper bound. Neighbours are counted within 0.4 Å of the sum of their covalent radii but not across four-membered rings, and their means are over the atoms. The mean bond length averages each kind of bond's median. The formation energy is from the elements' crystals and molecules, whose runs had their own cutoff and k-meshes, with no correction. The electrons' responses are plain r²SCAN's. The spectrum is of independent electrons on a finer mesh, with the empty bands raised by HSE06's shift. Tauc's line is fitted where α is 100,000 to 400,000 per cm. The index is at 1550 nm, from that spectrum alone. The index leaves out the defects' absorption, below the Tauc gap or under 0.25 eV in r²SCAN. A nearly gapless cell's index can be a fifth from the others'.", "check_against_measurements": {"summary": "Against measurements on chalcogenide films and glasses, this method's mean error, and its root-mean-square error in a change, were: density 3% low and 4% (32 cases, and 1 with no value); Young's modulus 14% low and 20% (32 cases); index 7% high and 11% (18 cases); dielectric constant κ 4% high and 24% (8 cases, and 2 with no value); Tauc gap 22% low and 29% (27 cases). Over amorphous materials of all sorts, they were 1% high and 2% for 50 bond lengths, and 1% high and 13% for 53 coordination numbers. Between like materials the Tauc gap did no better than predicting no change. There were too few cases to judge dielectric constant κ. No formation energy or thermal conductivity was compared.", "properties": {"density": {"bar": "met", "least_change_taken_as_resolved": "10%"}, "Young's modulus": {"bar": "missed, with an error in a change of 20%, against a bar of 13% and 44% for predicting no change", "least_change_taken_as_resolved": "22%"}, "refractive index": {"bar": "missed, with an error in a change of 11%, against a bar of 3.5% and 22% for predicting no change", "least_change_taken_as_resolved": "13%"}, "mean bond length": {"bar": "missed, with an error in a change of 2.7% among films, against a bar of 2% and 22% for predicting no change", "least_change_taken_as_resolved": "4%"}, "mean coordination number": {"bar": "missed, with an error in a change of 13% (15% among films), against a bar of 10% and 69% for predicting no change", "least_change_taken_as_resolved": "17%"}}, "failed": {"Tauc gap, between like materials": "an error in a change of 29%, against a bar of 9% and 24% for predicting no change"}}, "atoms_in_the_cell": {"Sb": 12, "Se": 11, "Te": 74}, "density_g_per_cm3": 5.805, "youngs_modulus_gpa": 21.327, "mean_coordination": 2.536, "mean_bond_length_angstrom": 2.844, "formation_energy_ev_per_atom": 0.054, "bulk_modulus_gpa": 16.859, "shear_modulus_gpa": 8.272, "failures": [], "structure_from_the_learned_potential": {"cubic_cell_side_angstrom": 14.882, "positions_angstrom": {"Sb": [[9.783, 8.383, 4.431], [7.171, 13.562, 9.853], [6.445, 4.637, 11.29], [5.698, 14.159, 3.076], [4.676, 11.371, 0.203], [5.991, 8.556, 2.733], [4.313, 7.532, 13.942], [11.499, 5.597, 7.345], [14.137, 3.143, 3.468], [8.212, 0.05, 14.413], [9.434, 2.242, 8.362], [2.09, 9.118, 1.941]], "Se": [[3.867, 7.031, 1.594], [2.602, 10.045, 14.151], [7.312, 12.775, 1.495], [0.997, 4.697, 2.145], [10.014, 0.936, 1.358], [10.326, 13.93, 10.705], [13.911, 9.5, 14.636], [7.622, 10.16, 4.43], [8.733, 14.782, 7.192], [14.745, 7.617, 1.108], [4.326, 10.729, 2.742]], "Te": [[11.938, 4.797, 2.807], [7.257, 2.968, 2.104], [8.955, 10.963, 11.006], [3.029, 3.18, 1.637], [1.98, 0.787, 3.71], [4.869, 7.69, 5.245], [12.811, 10.616, 1.772], [4.969, 11.823, 8.942], [0.682, 7.868, 12.001], [2.555, 9.256, 8.375], [2.116, 13.004, 11.733], [13.203, 6.543, 11.063], [13.324, 8.493, 7.701], [11.65, 1.191, 4.913], [8.093, 6.208, 2.732], [5.937, 1.288, 10.325], [11.216, 13.552, 1.261], [14.84, 0.708, 10.228], [10.782, 4.532, 10.22], [5.649, 1.271, 0.518], [14.202, 13.118, 8.836], [2.491, 3.968, 12.168], [6.58, 9.307, 14.419], [6.696, 3.072, 8.312], [1.418, 6.777, 8.159], [10.812, 13.62, 8.171], [13.825, 14.059, 13.122], [1.944, 1.872, 8.643], [0.628, 11.771, 2.742], [11.179, 7.279, 14.79], [8.838, 7.567, 7.215], [9.927, 12.396, 13.917], [0.681, 14.158, 5.616], [0.383, 3.982, 10.282], [11.361, 8.572, 11.736], [4.536, 3.823, 3.973], [9.313, 12.063, 3.181], [10.966, 9.708, 9.124], [2.03, 13.728, 1.446], [3.881, 10.884, 11.512], [1.116, 6.064, 14.039], [9.762, 3.745, 5.999], [5.709, 4.957, 14.094], [1.506, 8.028, 4.575], [8.728, 6.338, 10.879], [13.474, 10.706, 5.967], [4.589, 6.602, 10.45], [10.164, 9.407, 1.466], [6.787, 9.648, 8.073], [13.677, 1.381, 1.317], [11.679, 0.828, 12.176], [12.725, 11.603, 12.484], [14.833, 11.028, 10.537], [8.445, 6.361, 14.685], [10.679, 10.853, 5.709], [3.973, 0.02, 12.963], [1.681, 1.838, 13.786], [6.097, 12.743, 5.604], [12.518, 6.741, 4.723], [13.123, 2.982, 14.003], [12.616, 1.362, 7.553], [1.957, 10.412, 5.852], [2.428, 3.505, 5.72], [13.853, 3.951, 7.281], [7.012, 5.981, 5.697], [3.714, 5.182, 7.983], [5.079, 0.338, 6.382], [13.09, 13.788, 4.103], [8.801, 2.396, 12.609], [2.833, 14.203, 7.703], [6.868, 9.06, 10.8], [10.424, 3.986, 14.275], [7.623, 1.067, 4.147], [6.411, 13.224, 12.566]]}}, "structure_relaxed_by_dft": {"cubic_cell_side_angstrom": 14.989, "positions_angstrom": {"Sb": [[9.798, 8.572, 4.37], [7.663, 13.698, 9.652], [6.364, 4.516, 11.575], [5.565, 13.896, 3.206], [4.796, 11.331, 0.166], [6.071, 8.536, 2.789], [4.45, 7.552, 14.044], [11.85, 5.822, 7.183], [14.213, 3.075, 3.638], [7.869, 0.127, 14.637], [9.602, 2.433, 8.336], [2.103, 9.202, 1.889]], "Se": [[3.839, 7.111, 1.581], [2.736, 10.0, 14.232], [7.28, 12.772, 1.557], [0.828, 4.783, 2.343], [9.872, 1.166, 1.506], [10.691, 14.263, 10.747], [14.013, 9.602, 14.783], [7.679, 10.194, 4.43], [8.778, 14.399, 7.329], [14.824, 7.716, 1.089], [4.367, 10.733, 2.734]], "Te": [[12.061, 4.815, 2.956], [6.706, 2.716, 2.635], [9.018, 10.847, 11.303], [2.732, 3.323, 1.403], [2.043, 0.712, 3.613], [5.038, 7.662, 5.352], [12.873, 10.837, 1.741], [5.268, 12.009, 8.952], [0.541, 7.974, 12.024], [2.573, 9.349, 8.326], [2.181, 13.047, 11.937], [13.238, 6.648, 11.137], [13.414, 8.556, 7.957], [11.631, 1.263, 4.938], [8.233, 6.222, 2.836], [6.318, 1.178, 10.235], [11.093, 13.875, 1.35], [14.86, 1.226, 10.19], [10.699, 4.272, 10.356], [4.991, 1.026, 0.604], [14.293, 13.399, 8.933], [2.587, 4.3, 12.155], [6.74, 9.28, 14.504], [6.835, 3.034, 8.225], [1.568, 6.813, 8.05], [11.239, 13.713, 8.248], [13.94, 14.193, 13.42], [2.264, 1.834, 8.793], [0.543, 11.884, 2.726], [11.354, 7.374, 14.903], [9.03, 7.672, 7.293], [9.779, 13.055, 13.909], [0.708, 14.371, 5.605], [0.535, 4.145, 10.125], [11.344, 8.621, 11.833], [4.509, 4.243, 3.677], [9.364, 12.185, 3.15], [10.949, 9.886, 9.296], [2.065, 13.74, 1.426], [4.026, 11.087, 11.4], [1.195, 6.235, 14.029], [9.945, 3.868, 5.917], [5.814, 4.971, 14.341], [1.681, 7.97, 4.57], [8.64, 6.121, 10.837], [13.54, 10.565, 5.978], [4.406, 6.549, 10.741], [10.206, 9.554, 1.397], [6.973, 9.613, 8.056], [13.613, 1.363, 1.431], [12.145, 1.04, 12.074], [12.929, 11.806, 12.618], [14.831, 11.252, 10.571], [8.784, 6.242, 14.802], [10.782, 11.028, 5.72], [4.114, 0.092, 12.965], [1.356, 2.243, 13.846], [5.734, 12.512, 5.743], [12.727, 6.886, 4.643], [13.64, 3.114, 14.277], [12.802, 1.468, 7.52], [1.938, 10.417, 5.729], [3.154, 3.235, 5.945], [14.114, 4.026, 7.081], [7.259, 5.935, 5.758], [3.928, 5.234, 8.077], [4.938, 0.141, 6.353], [13.101, 13.959, 4.082], [8.49, 2.313, 12.748], [2.734, 14.175, 7.836], [6.943, 9.01, 10.785], [9.886, 3.546, 14.897], [7.456, 0.697, 4.43], [6.476, 13.449, 12.686]]}}, "run_times": ["melt and quench on a learned NEP in LAMMPS, and an anneal on PET-MAD-S 1.6, 6 runs (97 to 103 atoms): 880 to 1,132 s each on 4 vCPUs (AMD EPYC).", "r²SCAN+rVV10 relaxation in VASP, 6 runs (97 to 103 atoms): 2,040 to 3,547 s each on 16 vCPUs (AMD EPYC, Intel Xeon).", "a step, with no result, 3 runs: 80 to 167 s each on 16 vCPUs (AMD EPYC, Intel Xeon).", "r²SCAN+rVV10 elastic constants in VASP, 5 runs (97 to 103 atoms): 1,255 to 3,014 s each on 16 vCPUs (AMD EPYC, Intel Xeon).", "HSE06 levels in VASP, 3 runs (97 to 103 atoms): 178 to 262 s each on 16 vCPUs (AMD EPYC, Intel Xeon).", "r²SCAN optical spectrum in VASP, 3 runs (97 to 103 atoms): 468 to 1,644 s each on 16 vCPUs (AMD EPYC, Intel Xeon)."]}